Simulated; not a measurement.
{"formula": "Ni2Rh6Pt", "space_group": "C2/m", "property": "magnetic ground state among collinear orders", "method": {"name": "r²SCAN", "program": "dft", "known_error": "On metals of V to Ni other than oxides and halides in our tests, it told rightly whether a magnet has a net moment or is an antiferromagnet in 82 of 96, made strong magnets' net moments 14% too large on average, and gave moments to 13 of 22 that have no magnetic order. Its competing phases and elements may have used any of our builds. Put on one zero, their energies agreed within 0.13 meV per atom in nine of ten, but about one magnetic run in fifty ended in another state."}, "notes": ["The moments are spins alone, and a site's is that within a sphere whose radius is about 0.4 of its atom's shortest bond.", "A label such as Rh1 counts that element's sites, in the structure's order.", "The values with spin–orbit coupling rest on a further run, with no atom moved and the spins started along c. All the others leave it out.", "Moments that are too large can reverse the polarisation's sign, as they do in iron.", "In our tests r²SCAN made most magnetic metals' net moments too large, a few by over half. A weak moment can be several times too large, and even a large one may not be real."], "caution": "Some of these results are doubtful; see the notes after them.", "values": {"magnetic_order": "ferromagnetic", "kind_of_order_is_decided_in_this_method": true, "net_moment_μB_per_formula_unit": 4.2, "magnetisation_T": 0.41, "site_moments_μB": {"Ni": 0.96, "Rh1": 0.36, "Rh2": 0.41, "Rh3": 0.35, "Pt": 0.24}, "spin_polarisation_at_fermi_level_percent": -1, "with_spin_orbit": {"sizes_of_spin_moments_μB": {"Ni": 0.94, "Rh": 0.36, "Pt": 0.22}, "net_spin_moment_μB_per_formula_unit": 4.05}, "without_it_on_the_same_k_points": {"sizes_of_spin_moments_μB": {"Ni": 0.95, "Rh": 0.37, "Pt": 0.23}, "net_spin_moment_μB_per_formula_unit": 4.13}, "list_of_orders": [{"order": "parallel spins", "energy_meV_per_magnetic_atom": 0}, {"order": "spins opposed in none of the Rh2–Rh2 pairs at 2.64 Å, 1/3 of the Rh1–Rh1 pairs at 2.67 Å and none of the Ni–Rh2 pairs at 3.76 Å (0.4 μB on only 2/3 of the Rh)", "energy_meV_per_magnetic_atom": 9.0}, {"order": "spins opposed in all of the Rh3–Rh3 pairs at 3.81 Å (0.4 μB on only 1/3 of the Rh)", "energy_meV_per_magnetic_atom": 15.9}]}, "structure": {"cell": {"a": 11.497, "b": 2.676, "c": 8.034, "beta": 103.56}, "sites": [["Ni", "4i", 0.3338, 0, 0.7777], ["Rh", "4i", 0.0029, 0, 0.335], ["Rh", "4i", 0.3296, 0, 0.1151], ["Rh", "4i", 0.3294, 0, 0.4409], ["Pt", "2a", 0, 0, 0]], "relaxed_in": "r²SCAN", "starting_structure": "a calculated one from the Alexandria database"}, "ground_state": {"method": "r²SCAN", "program": "dft", "energy_above_hull_meV_per_atom": 45}, "notes_on_the_results": {"notes": ["By their coarse meshes of k-points, the list's energies can be several meV off.", "The polarisation is averaged over about 0.1 eV, and is negative since it favours the minority spin.", "This is the lowest state found from 40 collinear starts. The list's distances and energies, per Ni, are from rougher runs with fewer k-points, on the structure relaxed from parallel spins. With the two compared states relaxed and with the full k-points, the best other state lies 8.1 meV per Ni higher. The list leaves out further states, from +15.9 up."]}}